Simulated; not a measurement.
{"formula": "NbNiSn", "space_group": "P6_3/mmc", "property": "Bader charges", "method": {"name": "r²SCAN, with Bader's analysis of the density", "program": "our DFT code", "known_error": "In our tests on over 100 crystals, our DFT code's and VASP's mean charges of an element differed by 0.01 e in the median, and by about 0.3 e at most, in perchlorates, where our DFT code's match a calculation with all the electrons."}, "notes": ["A Bader charge is not an oxidation state: in a salt it's usually smaller, and in an alloy it also counts how the atoms share the space.", "Our own script averages the atoms' charges, and gives any maximum of the density on a bond between two like atoms of a non-metal or metalloid to those atoms.", "Electrons between the atoms, as in an electride, count as an atom's unless the density has a maximum there.", "The values leave out spin–orbit coupling."], "values": {"mean_charges_e": {"Nb": 0.87, "Ni": -0.58, "Sn": -0.28}, "mean_basin_volumes_Å3": {"Nb": 15.3, "Ni": 14.2, "Sn": 19.4}}, "structure": {"cell": {"a": 4.402, "c": 5.825}, "sites": [["Nb", "2a", 0, 0, 0], ["Ni", "2c", "1/3", "2/3", 0.25], ["Sn", "2d", "1/3", "2/3", 0.75]], "relaxed_in": "r²SCAN", "starting_structure": "a calculated one from the Alexandria database"}, "ground_state": {"method": "r²SCAN", "program": "our DFT code", "energy_above_hull_meV_per_atom": 122, "magnetic_order": "none"}, "notes_on_the_results": {"notes": ["The remaining notes are on the crystal's structure and ground state.", "Another structure of this formula, one built by analogy with a form of NbCoSn, in space group F-43m, lies 25 meV per atom below the crystal."]}, "run_times": {"this_property": ["Our DFT code, r²SCAN single point with Bader charges (6 atoms, 1,089 k-points): 23 s on 4 vCPUs (Intel Xeon)."]}}